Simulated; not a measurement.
{"formula": "Ta0.222Cr0.778Si2", "space_group": "P6_222", "property": "random alloy", "of": {"alloy": "Ta1-xCrxSi2", "x": 0.778}, "method": {"name": "r²SCAN on a special quasirandom cell of 54 atoms, at 0 K and without the entropy of mixing", "program": "The DFT code, and icet 4.0 for the arrangement", "known_error": "We have no test on such alloys, and in our tests on eight alloys of two metals, the mixing energy missed the measured or fitted one by 17 meV per atom on average, and by 48 in Cu–Au."}, "notes": ["In our tests on metals, r²SCAN made strong magnets' moments 14% too large on average, and gave moments to many that have no magnetic order, which can also shift a mixing energy.", "The cell holds only 4 Ta atoms, so it is a rough stand-in for a random alloy.", "The distances are means over each shared site's 10 nearest atoms.", "Our list of phases has no other structure of this formula, so none was compared.", "r²SCAN puts the magnetic metals Cr, Fe and Co too low in energy beside many of their compounds, so one that has been made can seem unstable, most of all where that element is among its competing phases. In our tests, the formation energies of CoSb, Co₂P, Zr₂Co, HfCo₂, FeGe, FeSi and Cr₃Si lay about 0.1 to 0.2 eV per atom above measured ones, but those of Pt's alloys with Cr or Fe (CrPt₃, FePt, FePt₃ and Fe₃Pt) lay about as far below."], "caution": "Some of these results are doubtful; see the notes after them.", "structure": {"cell": {"a": 4.481, "c": 6.367}, "sites": [[{"Ta": 0.222, "Cr": 0.778}, "3c", 0.5, 0, 0], ["Si", "6i", 0.1643, 0.3286, 0]], "relaxed_in": "r²SCAN", "starting_structure": "one between the relaxed TaSi2 and CrSi2, both begun in the structure of TaSi2, which is a calculated one from the Materials Project"}, "values": {"mixing_energy_meV_per_atom": 60.8, "interaction_parameter_eV_per_shared_site": 1.055, "formation_energy_eV_per_atom": -0.233, "net_spin_moment_μB_per_atom": 0.05, "mean_sizes_of_spin_moments_in_atomic_spheres_μB": {"Cr": 0.22}, "density_g_per_cm3": 6.16, "volume_Å3_per_atom": 12.3, "volume_above_vegards_law_percent": 1.1, "mean_nearest_neighbour_distances_Å": {"Ta–Si": 2.59, "Cr–Si": 2.54}}, "ground_state": {"method": "r²SCAN", "program": "dft", "energy_above_hull_meV_per_atom": 77}, "notes_on_the_results": {"notes": ["The cell has no gap in r²SCAN, so HSE06 wasn't run.", "Among measured and predicted phases the hull is of CrSi2 (I4/mmm) and TaSi2 (P6_422), and lies 16 meV per atom below the end members in this structure, from which the mixing energy is taken.", "The mixing energy takes the end members on the cell's own k-points, and would be 60.8 meV per atom with them on their usual meshes. In our tests on small cells of metals, the k-points left errors of up to 4 meV per atom in the mixing energy.", "Neither end member was found to have moments, and the cell was started with parallel spins on Ta. Another cell, which was started without spin, gave a mixing energy of 61.6 meV per atom, at x = 0.778. No other start was tried, so a lower state may exist.", "The structure is the supercell's average, in TaSi2's symmetry, and the atoms lie up to 0.12 Å from its sites. A learned potential took the relaxation's first steps, and DFT finished it.", "The formation energy is relative to antiferromagnetic bcc Cr, bcc Ta and diamond Si.", "The CrSi₂ on the hull lies 21 meV per atom below a measured form, which is in space group P6_422 (COD 1532201)."]}, "run_times": {"this_property": ["r²SCAN single point, 8 runs (9 atoms): from 5 s (384 k-points, light settings) to 9 s (600 k-points) on 4 vCPUs (AMD EPYC), summing to 63 s.", "r²SCAN single point, 4 runs: from 22 s (9 atoms, 1,008 k-points) to 7.6 min (54 atoms, 168 k-points, spin-polarised) on 16 vCPUs (AMD EPYC), summing to 11 min.", "r²SCAN relaxation, 2 runs (9 atoms, 5 steps): 9 s (245 k-points) and 11 s (384 k-points) on 4 vCPUs (AMD EPYC).", "r²SCAN relaxation, 2 runs (54 atoms, 75 k-points): 2.1 min (4 steps) and 7.2 min (spin-polarised, 5 steps) on 16 vCPUs (AMD EPYC).", "r²SCAN single point with band energies, 4 runs (9 atoms): from 6 s (245 k-points, bands at 20 k-points) to 15 s (384 k-points, bands at 152 k-points) on 4 vCPUs (AMD EPYC), summing to 39 s.", "r²SCAN single point with density of states (9 atoms, 180 k-points, 1,440-point k-mesh for the density of states): 8 s on 4 vCPUs (AMD EPYC).", "r²SCAN+SOC single point with density of states (9 atoms, 180 k-points, 1,440-point k-mesh for the density of states): 11 s on 16 vCPUs (AMD EPYC).", "The learned potential PET-OMat, first guess at the structure, which DFT may not use (9 atoms): 8 s on 4 vCPUs (Intel Xeon).", "The learned potential PET-OMat, relaxations of the shaken end members, with the choice of their supercell (54 atoms): 13 s on 4 vCPUs (Intel Xeon).", "icet and the learned potential PET-OMat, search for a special quasirandom structure, and its relaxation to start DFT from (54 atoms): 36 s on 4 vCPUs (AMD EPYC).", "Together these used 5.7 vCPU-hours.", "Of these, the runs added for a random alloy's supercell (methods run: r²SCAN, a learned potential) used 5.6 vCPU-hours.", "A calculation may also rest on runs that weren't added for it.", "Its runs, timed or not, include those on its pure end members."]}}